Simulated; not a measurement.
{"formula": "Cs4US5", "space_group": "I4", "property": "spin–orbit splittings at the band edges", "method": {"name": "r²SCAN with spin–orbit coupling", "program": "dft", "known_error": "In our tests on 11 semiconductors with no atom heavier than tellurium, r²SCAN's split-off energies were typically 5% under the measured ones (in Carrier and Wei, arXiv:cond-mat/0403409), while its gaps are usually too narrow, and its spin splittings have had only one test against measurement (Sakano et al., arXiv:1205.3005)."}, "notes": ["The bands, and so the gap, were made self-consistent with spin–orbit coupling, with no atom moved.", "Coordinates of k are in the reciprocal axes of the conventional cell.", "The remaining notes are on the crystal's structure and ground state.", "The gap in r²SCAN+rVV10 is typically 20 to 30% too narrow, by our tests.", "With spin–orbit coupling a gap in r²SCAN+rVV10 is usually too narrow, so it needn't be nearer the real one than the gap without."], "values": {"r²SCAN_gap_without_the_coupling_eV": 1.19, "r²SCAN_gap_with_the_coupling_eV": 0.97, "valence_top_at": "zone-boundary point k = (1, 0, 0)", "conduction_bottom_at": "near k = (0, 0, 0.5)", "valence_spin_splitting_meV": 0, "valence_spin_splitting_coefficient_α_eV_Å": "under 0.05", "conduction_spin_splitting_meV": 5}, "structure": {"cell": {"a": 10.316, "c": 6.714}, "sites": [["Cs", "8c", 0.0794, 0.3113, 0], ["U", "2a", 0, 0, 0.4692], ["S", "2a", 0, 0, 0.0973], ["S", "8c", 0.087, 0.2263, 0.5024]], "relaxed_in": "r²SCAN+rVV10", "starting_structure": "a calculated one from the Open Quantum Materials Database"}, "ground_state": {"method": "r²SCAN+rVV10", "program": "dft", "energy_above_hull_meV_per_atom": 53, "magnetic_order": "none"}, "notes_on_the_results": {"notes": ["Without the coupling, neither edge is a threefold level that lies clear of the other bands, so no split-off energy is given.", "Spins at the valence edge: the band's two branches lie within 1 meV of each other. Near the zone-boundary point k = (1, 0, 0) they have no splitting that is linear in k, or one with a coefficient under 0.05 eV Å. The fit gives about 0.008, which is too small to be resolved here.", "Spins at the conduction edge: the band's two branches lie 5.3 meV apart. The edge is a valley away from the k-points at which time reversal makes them meet, so it has no linear coefficient.", "The remaining notes are on the crystal's structure and ground state.", "Another structure of this formula, one built by analogy with a form of K₄UO₅, in space group P-1, lies 53 meV per atom below the crystal."]}, "run_times": {"this_property": ["r²SCAN single point, 2 runs (10 atoms): 8 s (32 k-points) and 13 s (108 k-points) on 4 vCPUs (AMD EPYC).", "r²SCAN single point with band energies, 2 runs (10 atoms, 32 k-points): 17 s (bands at 37 k-points) and 17 s (bands at 3 k-points) on 4 vCPUs.", "r²SCAN+SOC single point with band energies (10 atoms, 32 k-points, with a search for the band edges over many further k-points): 30 s on 16 vCPUs (Intel Xeon).", "Together these used 12 vCPU-minutes."]}}